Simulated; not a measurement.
{"formula": "Ba2YFe3O8", "space_group": "P4/mmm", "property": "band gap", "method": {"name": "HSE06, without phonons or spin–orbit coupling", "program": "dft", "known_error": "In our tests on 44 magnetic insulators of 3d metals, HSE06 missed the measured gap, mostly an edge of absorption, by 0.7 eV on average, and was usually too wide."}, "notes": ["Whether the gap is direct is judged in the zone of the magnetic cell, which is twice as large as the crystal's primitive cell and folds its bands.", "The remaining notes are on the crystal's structure and ground state.", "r²SCAN+U can choose the wrong magnetic order, or give one to a crystal that really has none."], "values": {"band_gap_eV": 2.46, "gap_type": "indirect", "least_direct_gap_eV": 2.76, "sizes_of_the_largest_moments_within_atomic_spheres_μB": {"Fe": 3.91, "O": 0.18}}, "measured": ["Measured: ordered moment 3.49 μB (for Fe, 295 K, neutron powder diffraction).", "Measured: ordered moment 3.8 μB (for Fe, 10 K, neutron diffraction)."], "structure": {"cell": {"a": 3.924, "c": 11.836}, "sites": [["Ba", "2g", 0, 0, 0.3375], ["Y", "1a", 0, 0, 0], ["Fe", "1d", 0.5, 0.5, 0.5], ["Fe", "2h", 0.5, 0.5, 0.1599], ["O", "2e", 0, 0.5, 0.5], ["O", "2h", 0.5, 0.5, 0.3155], ["O", "4i", 0, 0.5, 0.1173]], "relaxed_in": "r²SCAN+U (U = 2.5 eV on Fe)", "starting_structure": "a calculated one from the Materials Project"}, "ground_state": {"method": "r²SCAN+U", "program": "dft", "energy_above_hull_meV_per_atom": 1, "band_gap_eV": 1.48, "magnetic_order": "antiferromagnetic"}, "run_times": {"this_property": ["HSE06 single point with band energies (28 atoms, 25 k-points, bands at 2 k-points, spin-polarised): 2.5 min on 16 vCPUs (AMD EPYC)."]}}